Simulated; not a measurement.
{"formula": "YCuW2O8", "space_group": "P-1", "property": "point defect", "of": {"defect": "Mg on Y's site"}, "method": {"name": "DD-RSH-CAM supercell at one k-point, with the atoms held where r²SCAN left them after a search in PBEsol, and corrected for its size", "program": "VASP 6.6.1, with our DFT code for the band gap and the permittivities, and pydefect 0.10.1 for the correction", "known_error": "Four deep acceptors' levels were 0.4 to 1.2 eV deeper than measured."}, "notes": ["Charges from +1 to −1 were calculated, in a supercell of 72 atoms whose images lie 10.0 Å apart. There, at one mean-value k-point, away from Γ, VASP relaxed eight defect structures with PBEsol, and then, with r²SCAN, the best at each charge that the defect held. A relaxation stops, often at its first step in the second functional, once it is predicted to gain under 4 meV more in the first or 8 meV in the second, and that gain is counted. One that runs out of steps may have up to 50 meV left. The size correction (after Kumagai and Oba) uses a static permittivity of 12 to 23 by axis.", "Only the nearest neighbours are listed, so longer bonds may be left out.", "The remaining notes are on the crystal's structure and ground state.", "A real form can lie above another if it is made at high pressure or temperature. DFT can also misrank two forms, as r²SCAN puts rutile above anatase, and hcp Co above bcc.", "r²SCAN binds monovalent Cu in oxides too weakly against divalent Cu and the metal, by about 0.1 eV for each Cu atom in our test against measurement. So it makes Cu₂O unstable against CuO and Cu, though the real one is stable.", "r²SCAN puts Cu's and Ag's filled d levels too high, so such a compound's gap is typically 0.8 to 1.5 eV too narrow, and can close."], "caution": "Some of these results are doubtful; see the notes after them.", "values": {"host_band_gap_eV": 3.47, "stable_charges": [0, -1], "further_charges_may_be_stable": true, "transition_levels": [{"charges": "0/-1", "above_valence_band_eV": 2.25, "below_conduction_band_eV": 1.22}]}, "structure": {"cell": {"a": 4.999, "b": 6.013, "c": 6.038, "alpha": 109.62, "beta": 91.91, "gamma": 113.13}, "sites": [["Y", "1a", 0, 0, 0], ["Cu", "1f", 0.5, 0, 0.5], ["W", "2i", 0.2439, 0.4799, 0.6714], ["O", "2i", 0.007, 0.255, 0.7868], ["O", "2i", 0.0323, 0.6935, 0.6685], ["O", "2i", 0.457, 0.2958, 0.5242], ["O", "2i", 0.4906, 0.2662, 0.0717]], "relaxed_in": "r²SCAN", "starting_structure": "a calculated one from the Materials Project"}, "ground_state": {"method": "r²SCAN", "program": "our DFT code", "energy_above_hull_meV_per_atom": 21, "magnetic_order": "none"}, "notes_on_the_results": {"notes": ["VASP then ran DD-RSH-CAM on two of the defect's structures and on the perfect cell, with the atoms held. Those are the states that were stable in r²SCAN or might become so, and the hybrid hasn't tested any other charge. The valence-band top is the perfect cell's highest level, moved by r²SCAN's step from its k-point to the true top, and the gap of 3.5 eV is DD-RSH-CAM's by our DFT code. These values leave out spin–orbit coupling, which narrows the ground state's gap by 0.03 eV. DD-RSH-CAM's share of exact exchange falls from 100% at short range to 20% at long range, which is the inverse of the crystal's electronic permittivity, and is half way between at 0.4 Å. Where a band edge is made of d levels whose shell isn't full, DD-RSH-CAM's gap can be far too wide: by 1 to 3 eV in the monoxides from MnO to NiO (Liu et al., 2020, J. Phys.: Condens. Matter 32, 015502). In our tests it is 0.7 eV too wide in TiO₂, whose shell is empty, and in LiCoO₂, whose cobalt has no moment, it is 6.5 eV where HSE06 gives 4.2. In our tests DD-RSH-CAM gives Cu₂O its measured gap, but makes those of CuCl, CuBr and CuI 0.5 to 0.8 eV too wide.", "As the Fermi level rises through the gap, the defect's charge goes from 0 to −1. (0/−1) lies 2.25 eV above the valence-band top and 1.22 eV below the conduction-band bottom. No positive state was found to be stable in the gap (but no starting structure put a second hole into the first one's distortion).", "Counting from the valence-band top, the study from r²SCAN's energies, in HSE06's gap of 2.4 eV, has (0/−1) at 0.45 eV. That puts (0/−1) 1.91 eV below HSE06's conduction-band bottom. That study's energy at a charge of 0 isn't plain r²SCAN's, whose self-interaction tends to spread a carrier. The trapped hole's energy is taken from its orbital, as calculated in the same structure without that carrier.", "At a charge of −1, it has 6 O at 2.12 to 2.25 Å, where Y had 6 O at 2.27 to 2.30 Å. At a charge of 0, with one unpaired electron and 89% of the atoms' spin on one Cu, it has 6 O at 2.09 to 2.37 Å, where Y had 6 O at 2.27 to 2.30 Å.", "At a charge of 0, DD-RSH-CAM leaves a force of 1.8 eV/Å, net of any in the perfect cell, on an atom, so that state might gain up to some tenths of an eV by relaxing. With self-interaction taken out, the study in r²SCAN traps a hole 0.45 eV from the valence-band top, at a charge of 0. Methods can differ by half an eV or more on such a carrier, even on one structure.", "The remaining notes are on the crystal's structure and ground state.", "Another structure of this formula, a measured one (COD 2002699) in space group P2/c, lies 6 meV per atom below the crystal."]}, "run_times": {"this_property": ["Our DFT code, r²SCAN DFPT permittivity and Born charges with their ground state (12 atoms, 120 k-points, further k-points of its own for the field's response): 34 s on 16 vCPUs (AMD EPYC).", "Our DFT code, RPA@r²SCAN dielectric matrix at one q-point with its ground state (12 atoms, 4 k-points, 644 empty bands, 150 eV screening cutoff): 13 s on 16 vCPUs (Intel Xeon).", "Our DFT code, DD-RSH-CAM single point (12 atoms, 120 k-points): 2.7 min on 16 vCPUs (Intel Xeon).", "Our DFT code, DD-RSH-CAM's screened stand-in single point with band energies (12 atoms, 120 k-points, bands at 4 k-points): 3.3 min on 16 vCPUs (Intel Xeon).", "Our DFT code, r²SCAN single point (12 atoms, 64 k-points): 11 s on 4 vCPUs (Intel Xeon).", "Our DFT code, HSE06 single point with band energies (12 atoms, 120 k-points, bands at 4 k-points): 2.4 min on 16 vCPUs (Intel Xeon).", "Our DFT code, r²SCAN single point with band energies (12 atoms, 150 k-points, bands at 4 k-points): 19 s on 4 vCPUs (Intel Xeon).", "Our DFT code, r²SCAN DFPT Γ-point phonons, permittivity and Born charges with their ground state (12 atoms, 120 k-points, further k-points of its own for the field's response): 53 s on 16 vCPUs (AMD EPYC).", "pydefect, finite-size charge corrections, 13 runs: 1 to 4 s each on 4 vCPUs, summing to 31 s.", "Its runs, timed or not, include those on the perfect crystal, and the semilocal search for the defect's structures."]}}